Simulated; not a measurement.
{"formula": "HoFe4Al8", "space_group": "I4/mmm", "property": "surface energy and work function", "of": {"face": "(1 0 1)", "terminations": ["HoFe2Al2, with Al at 1.20 Å beneath it as cut", "Al, with Al at 0.27 Å and Fe2Al2 at 0.96 Å beneath it as cut"]}, "method": {"name": "r²SCAN on a slab", "program": "our DFT code", "known_error": "In our r²SCAN tests on four faces of Fe and Ni, work functions were 0.25 to 1.0 eV too low, and Fe's mean surface energy matched measurement; other magnets' are untested."}, "notes": ["The slab was started in the crystal's magnetic order, and no other was tried at the face.", "The surface stress is rough: in our test on one face of a metal, it went from 0.8 to 1.9 N/m with the mesh and the thickness.", "The moments are sizes, for each element's outermost atoms, however deep those lie. Each is within a sphere whose radius is about 0.4 of its atom's shortest bond, so a change in that bond at the face changes the value by that alone.", "The cut breaks 22.9 Al–Al (2.70 to 3.17 Å), 18.3 Fe–Al (2.52 to 2.63 Å), 11.5 Ho–Al (2.97 to 3.16 Å), 4.6 Fe–Fe (2.50 Å) and 4.6 Ho–Fe (3.32 Å) bonds per nm², for the two new faces together.", "The slab's two sides differ, so its energy and stress are their means, and any pair of numbers is in the order of the terminations.", "The slab is bare and stoichiometric. A learned potential (PET-OMat) chose its cut and starting positions, from which r²SCAN relaxed it, with its middle held. A reconstruction may have been missed, and no other thickness was tried.", "The remaining notes are on the crystal's structure and ground state.", "Ho is calculated as trivalent, with its 4f electrons held in the core, so their moment and levels are left out. Its PAW file is pslibrary's, regenerated with an added f projector that was set by agreement with VASP.", "r²SCAN can give a metal moments that are too large, or that the real one lacks, and can choose the wrong order."], "structure": {"cell": {"a": 8.696, "c": 4.993}, "sites": [["Ho", "2a", 0, 0, 0], ["Fe", "8f", 0.25, 0.25, 0.25], ["Al", "8i", 0.3411, 0, 0], ["Al", "8j", 0.2781, 0.5, 0]], "relaxed_in": "r²SCAN", "starting_structure": "a calculated one from the Materials Project", "slab": {"atoms": 39, "thickness_A": 13.0, "surface_cell": {"a": 6.64, "b": 6.64, "gamma": 81.9}}}, "values": {"mean_surface_energy_J_per_m2": 1.88, "work_function_eV": [3.93, 4.22], "mean_tensile_surface_stress_averaged_over_directions_N_per_m": 0.6, "outer_atoms_move_out_from_slab_middle_A": [{"Ho": -0.01, "Al": 0.0, "Fe": -0.03}, {"Al": -0.11}], "moment_within_spheres_of_topmost_atoms_μB": [{"Fe": 2.73}, {"Fe": 2.27}], "their_moment_within_spheres_in_the_crystal_μB": [{"Fe": 1.99}, {"Fe": 1.99}]}, "ground_state": {"method": "r²SCAN", "program": "our DFT code", "energy_above_hull_meV_per_atom": 0, "magnetic_order_without_4f_moments": "ferromagnetic"}, "notes_on_the_results": {"notes": ["Another cut of this face gives 1.85 J/m², as the mean of its two sides."]}, "run_times": {"this_property": ["The learned potential PET-OMat, first guess at the structure, which DFT may not use (13 atoms): 14 s on 4 vCPUs (AMD EPYC).", "The learned potential PET-OMat, screening and relaxations of candidate slabs, 3 runs (at most 96 atoms): from 56 s (1 face) to 3.1 min (12 faces) on 16 vCPUs (AMD EPYC), summing to 5.2 min.", "Our DFT code, r²SCAN relaxation in a fixed cell, 6 runs (spin-polarised, cell with vacuum): from 58 s (26 atoms, 64 k-points, 4 steps) to 3.3 min (39 atoms, 36 k-points, 7 steps) on 16 vCPUs (AMD EPYC), summing to 11 min.", "Our DFT code, r²SCAN single point, 10 runs (spin-polarised): from 19 s (13 atoms, 11×11×11 k-mesh) to 4.1 min (39 atoms, 81 k-points, cell with vacuum) on 16 vCPUs, summing to 18 min.", "Together these used 8.9 vCPU-hours.", "These runs were for 6 cuts of its faces together."]}}